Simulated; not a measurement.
{"formula": "La5YMg4", "space_group": "P4/mmm", "property": "Bader charges", "method": {"name": "r²SCAN, with Bader's analysis of the density", "program": "our DFT code", "known_error": "In our tests on over 100 crystals, our DFT code's and VASP's mean charges of an element differed by 0.01 e in the median, and by about 0.3 e at most, in perchlorates, where our DFT code's match a calculation with all the electrons."}, "notes": ["Sites are numbered by element in the order of the structure's list, and are given only where an element's atoms differ by 0.05 e or more.", "A Bader charge is not an oxidation state: in a salt it's usually smaller, and in an alloy it also counts how the atoms share the space.", "Our own script averages the atoms' charges, and gives any maximum of the density on a bond between two like atoms of a non-metal or metalloid to those atoms.", "Electrons between the atoms, as in an electride, count as an atom's unless the density has a maximum there."], "caution": "The crystal's structure or ground state is in some doubt; see the notes after the results.", "values": {"mean_charges_e": {"La": 0.53, "Y": -0.17, "Mg": -0.62}, "charges_of_unlike_sites_e": {"La1": 0.64, "La2": 0.63, "La3": 0.38}, "mean_basin_volumes_Å3": {"La": 33.8, "Y": 37.1, "Mg": 29.9}}, "structure": {"cell": {"a": 3.95, "c": 20.862}, "sites": [["La", "1a", 0, 0, 0], ["La", "2g", 0, 0, 0.1927], ["La", "2g", 0, 0, 0.3856], ["Y", "1d", 0.5, 0.5, 0.5], ["Mg", "2h", 0.5, 0.5, 0.0963], ["Mg", "2h", 0.5, 0.5, 0.2897]], "relaxed_in": "r²SCAN", "starting_structure": "a calculated one from the Alexandria database"}, "ground_state": {"method": "r²SCAN", "program": "our DFT code", "energy_above_hull_meV_per_atom": 18, "magnetic_order": "ferromagnetic", "kind_of_order_is_decided_in_this_method": false}, "notes_on_the_results": {"notes": ["The remaining notes are on the crystal's structure and ground state.", "The magnetic order is undecided, since the lowest states are too close to rank with confidence. DFT often gives a metal weak moments that the real one lacks, so this one's may not be real."]}, "run_times": {"this_property": ["Our DFT code, r²SCAN single point with Bader charges (10 atoms, 324 k-points, spin-polarised): 33 s on 16 vCPUs (AMD EPYC)."]}}